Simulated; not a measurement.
{"formula": "Cu3TaTeS3", "space_group": "R3m", "property": "band gap under pressure", "method": {"name": "r²SCAN, from cells of slightly less and more volume with the shape and atoms relaxed, at 0 K", "program": "dft", "known_error": "In our tests of r²SCAN on nine mostly stiff crystals without moments, the gap's dE/d ln V was on average 1.0 eV from the measured one and its dE/dP 7 meV per GPa, though a soft crystal's error per GPa can be many times that."}, "notes": ["The slopes leave out spin–orbit coupling, which can change them.", "The remaining notes are on the crystal's structure and ground state.", "r²SCAN puts Cu's and Ag's filled d levels too high, so such a compound's gap is typically 0.6 to 1.1 eV too narrow, and can close."], "caution": "Some of these results are doubtful; see the notes after them.", "values": {"gap_slope_with_pressure_meV_per_GPa": -20.3, "gap_slope_with_log_volume_eV": 0.85, "least_direct_gap_slope_with_log_volume_eV": 0.85, "hydrostatic_bulk_modulus_GPa": 41.9}, "structure": {"cell": {"a": 8.073, "c": 9.37}, "sites": [["Cu", "9b", 0.1631, 0.8369, 0], ["Ta", "3a", 0, 0, 0.1708], ["Te", "3a", 0, 0, 0.4526], ["S", "9b", 0.1788, 0.8212, 0.7524]], "relaxed_in": "r²SCAN", "starting_structure": "a calculated one, made by putting other elements into a structure from the Materials Project or the Crystallography Open Database and relaxing it with the learned potential PET-OMat"}, "ground_state": {"method": "r²SCAN", "program": "dft", "energy_above_hull_meV_per_atom": 0, "band_gap_eV": 1.76, "band_gap_with_spin_orbit_eV": 1.69, "magnetic_order": "none"}, "notes_on_the_results": {"notes": ["With 2% less and more volume (steps of 0.02 in ln V), and the shape and atoms relaxed, the pressure changes by +0.88 and −0.80 GPa, which is a bulk modulus of 41.9 GPa. Each 1% of volume changes a by 0.36% and c by 0.28%.", "The r²SCAN gap changes by −18 meV when squeezed and by +16 meV when stretched, so dE/d ln V is 0.85 eV and dE/dP is −20.3 meV per GPa.", "The least direct gap changes by −18 meV when squeezed and by +16 meV when stretched, so its dE/d ln V is 0.85 eV and its dE/dP is −20.3 meV per GPa.", "A slope of under 1 eV in the volume is within the method's error, so even its sign is unsure."]}, "run_times": {"this_property": ["r²SCAN relaxation in a fixed cell, 5 runs (8 atoms, 256 k-points): from 9 s (1 step) to 16 s (5 steps) on 16 vCPUs (AMD EPYC), summing to 60 s.", "r²SCAN single point with band energies, 3 runs (8 atoms, 54 k-points): from 12 s (bands at 27 k-points) to 13 s (bands at 29 k-points) on 4 vCPUs (AMD EPYC), summing to 37 s.", "Together these used 18 vCPU-minutes."]}}